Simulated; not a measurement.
{"formula": "CoSO4", "space_group": "Cmcm", "property": "electronic permittivity and Born charges", "method": {"name": "HSE06 perturbation theory, with the ions held, on the structure from r²SCAN+U (U = 2.3 eV on Co), in its magnetic order", "program": "dft", "known_error": "In our tests of HSE06 on 15 magnetic insulators, beside four in which it gave no value or didn't finish, the electronic permittivity was typically 6% from the measured one, and no crystal's mean error was much over 10%, except in two compounds of Eu, whose values were 20 and 51% too high."}, "notes": ["The indices and the reflectance, at normal incidence, hold well below the gap and above the vibrations, and the polarisability is by Clausius and Mossotti's relation. A single permittivity is a mean over directions, and the single index and the reflectance follow from the mean electronic permittivity. The principal indices are listed lowest first, and the birefringence is their spread.", "Tensors have x along a and y in the plane of a and b, and a Born tensor is that of the atom at its site's listed position, with a row for each direction of the field. An element's sites are numbered in the structure's order.", "The structure's stability wasn't tested in HSE06.", "The remaining notes are on the crystal's structure and ground state.", "In our tests on oxides, the gap in r²SCAN with a U missed measured ones by 0.5 eV on average, and was about as often too wide as too narrow.", "r²SCAN+U can choose the wrong magnetic order, or give one to a crystal that really has none."], "values": {"electronic_permittivity": 2.91, "refractive_index": 1.71, "principal_refractive_indices": [1.691, 1.71, 1.719], "birefringence": 0.027, "reflectance_below_the_gap": 0.068, "electronic_polarisability_Å3_per_formula_unit": 6.23, "electronic_permittivity_tensor": [[2.92, 0, 0], [0, 2.95, 0], [0, 0, 2.86]], "born_charges_e": [{"site": "Co", "mean": 2.46, "tensor": [[2.41, 0, 0], [0, 2.62, -0.3], [0, 0.41, 2.35]]}, {"site": "S", "mean": 3.98, "tensor": [[4.32, 0, 0], [0, 3.98, 0], [0, 0, 3.64]]}, {"site": "O1", "mean": -1.53, "tensor": [[-0.98, 0, 0], [0, -1.89, -0.77], [0, -0.78, -1.7]]}, {"site": "O2", "mean": -1.7, "tensor": [[-2.38, -0.86, 0], [-0.87, -1.41, 0], [0, 0, -1.3]]}]}, "structure": {"cell": {"a": 5.19, "b": 7.905, "c": 6.536}, "sites": [["Co", "4a", 0, 0, 0], ["S", "4c", 0, 0.3508, 0.25], ["O", "8f", 0, 0.2503, 0.0624], ["O", "8g", 0.2348, 0.4616, 0.25]], "relaxed_in": "r²SCAN+U (U = 2.3 eV on Co)", "starting_structure": "a calculated one from the Materials Project"}, "ground_state": {"method": "r²SCAN+U", "program": "dft", "energy_above_hull_meV_per_atom": 0, "magnetic_order": "antiferromagnetic"}, "run_times": {"this_property": ["HSE06 single point (24 atoms, 12 k-points, spin-polarised): 85 s on 16 vCPUs (AMD EPYC).", "HSE06 DFPT permittivity and Born charges with their ground state (24 atoms, 12 k-points, spin-polarised): 11 min on 16 vCPUs (AMD EPYC).", "Together these used 3.3 vCPU-hours."]}}